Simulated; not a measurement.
{"formula": "RhIrP6", "space_group": "C2/m", "property": "relaxed structure and formation energy", "method": {"name": "r²SCAN", "program": "dft", "known_error": "On compounds other than oxides and halides in our tests, it missed measured formation enthalpies by 0.06 eV per atom and volumes by 1.6% on average. Its competing phases and elements may have used one too. Put on one zero, their energies agreed within 0.13 meV per atom in nine of ten, but about one magnetic run in fifty ended in another state."}, "notes": ["A learned potential took the relaxation's first steps, and DFT finished it. No distortion of lower symmetry was looked for, except any that an order of spins or orbitals brings, so the crystal may be unstable against one.", "The values with spin–orbit coupling rest on a further run, with no atom moved. All the others leave it out.", "The hull is built from a list of measured and predicted phases of these elements, in the same method. Most of those were relaxed by a learned potential and then loosely by DFT, which in a few left the potential's cell as it was.", "In our tests the cohesive energies of 22 transition metals missed by 0.4 eV per atom on average, and a compound carries its elements' errors in proportion.", "A label such as P1 counts that element's sites, in the structure's order.", "The formation energy is relative to fcc Rh, fcc Ir and black P (measured enthalpies usually start from red P or else from white P, which lies higher).", "Our list of phases has no other structure of this formula, so none was compared."], "caution": "Some of these results are doubtful; see the notes after them.", "values": {"formation_energy_eV_per_atom": -0.707, "energy_above_hull_meV_per_atom": 0, "cohesive_energy_eV_per_atom": 4.82, "band_gap_eV": 0.0, "states_at_fermi_level_per_eV_per_atom": 0.013, "unenhanced_sommerfeld_coefficient_mJ_per_K2_per_mol_of_atoms": 0.03, "density_g_per_cm3": 6.16, "volume_Å3_per_atom": 16.21, "magnetic_order": "none", "formation_energy_with_spin_orbit_eV_per_atom": -0.703, "band_gap_with_spin_orbit_eV": 0.0, "states_at_fermi_level_with_spin_orbit_per_eV_per_atom": 0.011, "dimensions_of_bonding": 3, "is_polar": false, "nearest_neighbours_Å": {"P–P": 2.24, "Ir–P": 2.35, "Rh–P": 2.35}, "neighbours": {"Rh": "6 P at 2.35 Å [RhP₆ octahedron, angles 83 to 97°]", "Ir": "6 P at 2.35 Å [IrP₆ octahedron, angles 83 to 97°]", "P1": "2 P at 2.24 and 2.34 Å and 2 Rh at 2.35 Å", "P2": "2 P at 2.24 and 2.34 Å and 2 Ir at 2.35 Å", "P3": "2 P at 2.24 and 2.34 Å, 1 Rh at 2.35 Å and 1 Ir at 2.35 Å", "P4": "2 P at 2.24 and 2.34 Å, 1 Rh at 2.35 Å and 1 Ir at 2.35 Å"}, "lowest_mixture_of_other_formulas": [{"formula": "IrP3", "space_group": "Im-3", "share_of_atoms": 0.5, "formation_energy_eV_per_atom": -0.746, "structure_is_from": "the Materials Project"}, {"formula": "RhP3", "space_group": "Im-3", "share_of_atoms": 0.5, "formation_energy_eV_per_atom": -0.667, "structure_is_from": "the Materials Project"}], "energy_above_that_mixture_meV_per_atom": 0}, "structure": {"cell": {"a": 11.368, "b": 8.035, "c": 8.036, "beta": 135.02}, "sites": [["Rh", "4e", 0.25, 0.25, 0], ["Ir", "4f", 0.25, 0.25, 0.5], ["P", "4i", 0.1398, 0, 0.9948], ["P", "4i", 0.139, 0, 0.2846], ["P", "8j", 0.0002, 0.3546, 0.6396], ["P", "8j", 0.1453, 0.3606, 0.1449]], "relaxed_in": "r²SCAN", "before_relaxation": {"source": "a guess, made by putting other elements into another crystal's structure, and relaxing or resizing it with learned potentials", "space_group": "C2/m", "cell": {"a": 11.375, "b": 8.043, "c": 8.043, "beta": 134.99}, "sites": [["Rh", "4e", 0.25, 0.25, 0], ["Ir", "4f", 0.25, 0.25, 0.5], ["P", "4i", 0.1386, 0, 0.9931], ["P", "4i", 0.1398, 0, 0.2864], ["P", "8j", 0.0004, 0.3538, 0.6397], ["P", "8j", 0.1462, 0.3608, 0.1458]]}}, "notes_on_the_results": {"notes": ["The states at the Fermi level are averaged over about 0.1 eV. The mesh of k-points doesn't resolve so few, so they and the Sommerfeld coefficient are only rough.", "Through its 6 P, Rh shares corners with 2 Rh (Rh–P–Rh 117°) and 4 Ir. Through its 6 P, Ir shares corners with 4 Rh and 2 Ir (Ir–P–Ir 117°).", "The relaxed crystal is itself among the listed phases, one built by analogy with a form of RhIrSb₆.", "No moments survive from a start with parallel spins.", "It has no gap, as the valence and conduction bands overlap, by at least 0.13 eV.", "With spin–orbit coupling it has no gap, as the valence and conduction bands overlap by at least 0.10 eV. Without it there is none, as they overlap by at least 0.13 eV. The two overlaps come from different k-points, so a change in them needn't all be the coupling's.", "Its bands, in r²SCAN, touch or overlap only slightly, and that functional can close a real gap."]}, "run_times": {"relaxation_and_ground_state": ["The learned potential PET-MAD, first guess at the structure, which DFT may not use (16 atoms): 14 s on 4 vCPUs (AMD EPYC).", "r²SCAN single point, 2 runs (16 atoms): 12 s (108 k-points, light settings) and 15 s (32 k-points, spin-polarised) on 4 vCPUs (AMD EPYC).", "r²SCAN single point, 2 runs (16 atoms): 9 s (108 k-points, spin-polarised, light settings) and 11 s (7×7×7 k-mesh) on 16 vCPUs (AMD EPYC).", "r²SCAN relaxation (16 atoms, 180 k-points, 5 steps): 13 s on 16 vCPUs (AMD EPYC).", "r²SCAN single point with band energies, 3 runs (16 atoms, 192 k-points): from 9 s (bands at 25 k-points) to 16 s (bands at 216 k-points) on 16 vCPUs (AMD EPYC), summing to 36 s.", "r²SCAN single point with density of states (16 atoms, 100 k-points, 800-point k-mesh for the density of states): 12 s on 16 vCPUs (AMD EPYC).", "r²SCAN+SOC single point with density of states (16 atoms, 100 k-points, 800-point k-mesh for the density of states): 62 s on 16 vCPUs (AMD EPYC).", "r²SCAN+SOC single point with band energies (16 atoms, 100 k-points, bands at 13 k-points): 26 s on 16 vCPUs (AMD EPYC).", "Together these used 48 vCPU-minutes."]}}